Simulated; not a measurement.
{"formula": "K3Au5Pb", "space_group": "Imma", "property": "plasma frequency and Fermi velocity", "method": {"name": "r²SCAN", "program": "The DFT code and BoltzTraP2 26.3.1", "known_error": "In our tests on 28 metals, its plasma frequencies missed the measured ones by 13% in the median and were mostly too high, most of all in the magnets Fe and FeSn, at 1.7 and 2.6 times the measured."}, "notes": ["BoltzTraP2 interpolated the bands from 1513 irreducible k-points. The sums over the Fermi surface are at 300 K, without spin–orbit coupling. The plasma frequency is Drude's, unscreened. All electrons are taken to have one mean free path λ, which isn't calculated. Correlations that make electrons heavier are left out."], "structure": {"cell": {"a": 5.699, "b": 19.676, "c": 8.508}, "sites": [["K", "4e", 0, 0.25, 0.375], ["K", "8h", 0, 0.0843, 0.621], ["Au", "4a", 0, 0, 0], ["Au", "8g", 0.25, 0.0661, 0.25], ["Au", "8h", 0, 0.1437, 0.0376], ["Pb", "4e", 0, 0.25, 0.8323]], "relaxed_in": "r²SCAN", "starting_structure": "a calculated one from the Materials Project"}, "values": {"plasma_frequency_eV": 2.63, "rms_fermi_velocity_1e5_m_per_s": 5.94, "resistivity_times_mean_free_path_1e-16_ohm_m2": 45.0, "lowest_plasma_frequency_eV": 1.81, "highest_plasma_frequency_eV": 3.54, "resistivity_times_mean_free_path_along_best_axis_1e-16_ohm_m2": 25.6, "resistivity_times_mean_free_path_along_worst_axis_1e-16_ohm_m2": 87.2}, "ground_state": {"method": "r²SCAN", "program": "dft", "energy_above_hull_meV_per_atom": 0, "magnetic_order": "none"}, "notes_on_the_results": {"notes": ["The plasma frequency is 3.54 eV along a, 2.23 along c and 1.81 along b, with a root mean square of 2.63. On their own k-mesh, these sums have 0.20 states per eV and atom at the Fermi level.", "The resistivity times λ is 25.6 × 10⁻¹⁶ Ω m² along a, 61.8 along c and 87.2 along b, with a harmonic mean of 45.0."]}, "run_times": {"this_property": ["r²SCAN single point with band energies, 10 runs (18 atoms, 96 k-points): from 16 s (bands at 40 k-points) to 2.4 min (bands at 756 k-points) on 16 vCPUs (AMD EPYC), summing to 13 min.", "BoltzTraP2, band interpolation and Boltzmann transport, 5 runs (18 atoms): from 4 s (4 bands, 40 irreducible k-points) to 15 s (5 bands, 1,513 irreducible k-points) on 4 vCPUs (AMD EPYC), summing to 36 s.", "Together these used 3.4 vCPU-hours."]}}